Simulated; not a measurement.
{"formula": "LaMo6Se4S4", "space_group": "P1", "property": "surface energy and work function", "of": {"face": "(1 0 1)", "terminations": ["S, with Se at 1.08 Å and Mo at 1.37 Å beneath it as cut", "Se, with S at 1.33 Å beneath it as cut"]}, "method": {"name": "r²SCAN on a slab", "program": "dft", "known_error": "In our r²SCAN tests, work functions were 0.2 eV too low on average and up to 0.7 (37 faces of 16 crystals), and five elements' mean surface energies within 21% of measurement; compounds' are untested."}, "notes": ["The surface stress is rough: in our test on one face of a metal, it went from 0.8 to 1.9 N/m with the mesh and the thickness.", "The cut isn't flat, but goes round some atoms.", "The cut breaks 4.7 Mo–Se (2.70 to 2.74 Å), 3.1 La–S (3.10 to 3.17 Å), 3.1 La–Se (3.15 to 3.17 Å) and 1.6 Mo–S (2.68 Å) bonds per nm², for the two new faces together.", "The slab's two sides differ, so its energy and stress are their means, and any pair of numbers is in the order of the terminations.", "The slab is bare and stoichiometric. A learned potential (PET-OMat) chose its cut and starting positions, from which r²SCAN relaxed it, with its middle held. A reconstruction may have been missed, and no other thickness was tried."], "values": {"mean_surface_energy_J_per_m2": 0.57, "work_function_eV": [5.13, 5.14], "mean_tensile_surface_stress_averaged_over_directions_N_per_m": 0.6, "outer_atoms_move_out_from_slab_middle_A": [{"S": -0.01}, {"Se": -0.03}]}, "structure": {"cell": {"a": 6.68, "b": 6.694, "c": 6.743, "alpha": 90.34, "beta": 90.87, "gamma": 90.66}, "sites": [["La", "1a", 0, 0, 0], ["Mo", "1a", 0.2465, 0.5389, 0.577], ["Mo", "1a", 0.426, 0.2179, 0.441], ["Mo", "1a", 0.4502, 0.5598, 0.2389], ["Mo", "1a", 0.5684, 0.4029, 0.7585], ["Mo", "1a", 0.594, 0.7501, 0.5556], ["Mo", "1a", 0.7749, 0.4232, 0.4207], ["Se", "1a", 0.2551, 0.86, 0.3725], ["Se", "1a", 0.3908, 0.7375, 0.8774], ["Se", "1a", 0.6268, 0.2282, 0.1187], ["Se", "1a", 0.8938, 0.6112, 0.7531], ["S", "1a", 0.1351, 0.3591, 0.2638], ["S", "1a", 0.2513, 0.2265, 0.7492], ["S", "1a", 0.7443, 0.114, 0.6189], ["S", "1a", 0.7688, 0.7362, 0.2478]], "relaxed_in": "r²SCAN", "starting_structure": "a calculated one from the Materials Project", "slab": {"atoms": 45, "thickness_A": 14.1, "surface_cell": {"a": 6.69, "b": 9.56, "gamma": 89.8}}}, "ground_state": {"method": "r²SCAN", "program": "dft", "energy_above_hull_meV_per_atom": 6, "magnetic_order": "none"}, "notes_on_the_results": {"notes": ["The remaining notes are on the crystal's structure and ground state.", "The ground state's Fermi level lies about 0.2 eV below a gap of about 1.0 eV, with 1 hole between them for every 15 atoms."]}, "run_times": {"this_property": ["The learned potential PET-OMat, first guess at the structure, which DFT may not use (15 atoms): 8 s on 4 vCPUs (Intel Xeon).", "The learned potential PET-OMat, screening and relaxations of candidate slabs, 3 runs (at most 112 atoms): from 90 s (1 face) to 5.4 min (14 faces) on 16 vCPUs, summing to 8.9 min.", "r²SCAN relaxation in a fixed cell (45 atoms, 24 k-points, cell with vacuum, 6 steps): 2.4 min on 16 vCPUs (Intel Xeon).", "r²SCAN single point, 2 runs: 7 s (45 atoms, 54 k-points, cell with vacuum) and 12 s (30 atoms, 450 k-points) on one H100 GPU.", "r²SCAN single point (15 atoms, 756 k-points): 75 s on 16 vCPUs (AMD EPYC).", "r²SCAN relaxation in a fixed cell, 4 runs (cell with vacuum): from 89 s (30 atoms, 36 k-points, 11 steps) to 1.8 min (60 atoms, 18 k-points, 6 steps) on 16 vCPUs (AMD EPYC), summing to 6.6 min.", "r²SCAN single point, 7 runs: from 74 s (15 atoms, 810 k-points) to 3.6 min (60 atoms, 45 k-points, cell with vacuum) on 16 vCPUs, summing to 14 min.", "r²SCAN single point with band energies, 2 runs (30 atoms, 81 k-points, bands at 20 k-points, cell with vacuum): 81 s to 3.5 min each on 16 vCPUs.", "Together these used 10 vCPU-hours and 19 s of an H100.", "These runs were for 5 cuts of its faces together."]}}